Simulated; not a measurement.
{"formula": "KTcBr3", "space_group": "C2/m", "property": "Bader charges", "method": {"name": "r²SCAN+rVV10, with Bader's analysis of the density", "program": "our DFT code", "known_error": "In our tests on over 100 crystals, our DFT code's and VASP's mean charges of an element differed by 0.01 e in the median, and by about 0.3 e at most, in perchlorates, where our DFT code's match a calculation with all the electrons."}, "notes": ["Sites are numbered by element in the order of the structure's list, and are given only where an element's atoms differ by 0.05 e or more.", "A Bader charge is not an oxidation state: in a salt it's usually smaller, and in an alloy it also counts how the atoms share the space.", "Our own script averages the atoms' charges, and gives any maximum of the density on a bond between two like atoms of a non-metal or metalloid to those atoms."], "caution": "The crystal's structure or ground state is in some doubt; see the notes after the results.", "structure": {"cell": {"a": 16.738, "b": 7.594, "c": 5.087, "beta": 106.3}, "sites": [["K", "4i", 0.1715, 0, 0.1682], ["Tc", "4i", 0.4538, 0, 0.3102], ["Br", "4g", 0, 0.2808, 0], ["Br", "8j", 0.1526, 0.2721, 0.6515]], "relaxed_in": "r²SCAN+rVV10", "starting_structure": "a calculated one from the Alexandria database"}, "values": {"mean_charges_e": {"K": 0.85, "Tc": 0.84, "Br": -0.56}, "charges_of_unlike_sites_e": {"Br1": -0.47, "Br2": -0.61}, "mean_basin_volumes_Å3": {"K": 21.4, "Tc": 17.4, "Br": 36.5}}, "ground_state": {"method": "r²SCAN+rVV10", "program": "our DFT code", "energy_above_hull_meV_per_atom": 100, "magnetic_order": "none"}, "notes_on_the_results": {"notes": ["The basins leave out 4% of the cell, where the density is under 0.001 electrons per bohr³.", "The remaining notes are on the crystal's structure and ground state.", "At its size, the gap in r²SCAN+rVV10 is typically 20 to 40% too narrow, by our tests, and can be under half the real one."]}, "run_times": {"this_property": ["Our DFT code, r²SCAN+rVV10 single point with Bader charges (10 atoms, 135 k-points): 18 s on 16 vCPUs (Intel Xeon)."]}}